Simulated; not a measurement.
{"formula": "Li2Tl3InBr6", "space_group": "C2/m", "property": "relaxed structure and formation energy", "method": {"name": "r²SCAN+rVV10", "program": "our DFT code"}, "notes": ["The values with spin–orbit coupling rest on a further run, with no atom moved. All the others leave it out. In our tests on six compounds, our DFT code and VASP differed by 0.01 eV per atom on average in the coupling's effect on the formation energy.", "The hull is built from a list of measured and predicted phases of these elements, in the same method. Most of those were relaxed by a learned potential and then loosely by DFT, which in a few left the potential's cell as it was.", "Without spin–orbit coupling, which lowers free atoms of Tl, Pb, Bi and Po, the cohesive energy is too high.", "A label such as Tl1 counts that element's sites, in the structure's order.", "The formation energy is relative to bcc Li, hcp Tl, fcc In and solid Br₂.", "Our list of phases has no other structure of this formula, so none was compared.", "Without spin–orbit coupling, the gap in r²SCAN+rVV10 of a halide of Tl or Pb is typically about 10% too narrow.", "With spin–orbit coupling a gap in r²SCAN+rVV10 is usually too narrow, so it needn't be nearer the real one than the gap without."], "caution": "Some of these results are doubtful; see the notes after them.", "values": {"formation_energy_eV_per_atom": -1.118, "energy_above_hull_meV_per_atom": 61, "cohesive_energy_eV_per_atom": 2.94, "band_gap_eV": 1.88, "gap_is_direct": false, "least_direct_gap_eV": 2.02, "density_g_per_cm3": 5.65, "volume_Å3_per_atom": 29.92, "magnetic_order": "none", "formation_energy_with_spin_orbit_eV_per_atom": -1.075, "band_gap_with_spin_orbit_eV": 1.75, "least_direct_gap_with_spin_orbit_eV": 1.9, "dimensions_of_bonding": 3, "is_polar": false, "nearest_neighbours_Å": {"Li–Br": 2.62, "Tl–Br": 3.07, "In–Br": 3.17}, "neighbours": {"Li": "6 Br at 2.62 to 3.00 Å [LiBr₆ octahedron, uneven bonds, angles 85 to 97°]", "Tl1": "6 Br (4 at 3.20 and 2 at 3.34 Å) [TlBr₆ octahedron, angles 75 to 105°]", "Tl2": "6 Br at 3.07 to 3.59 Å [TlBr₆ octahedron, uneven bonds, angles 79 to 97°]", "In": "6 Br (4 at 3.17 and 2 at 3.33 Å) [InBr₆ octahedron, angles 74 to 106°]", "Br1": "2 Li at 3.00 Å, 3 Tl (1 at 3.07 and 2 at 3.32 Å) and 1 In at 3.33 Å", "Br2": "3 Li (1 at 2.62 and 2 at 2.89 Å) and 3 Tl (2 at 3.31 and 1 at 3.34 Å)", "Br3": "1 Li at 2.64 Å, 2 In at 3.17 Å and 3 Tl (2 at 3.20 and 1 at 3.59 Å)"}, "shortest_distances_of_other_pairs_Å": {"Li–Li": 3.96}, "lowest_mixture_of_other_formulas": [{"formula": "TlBr", "space_group": "Pm-3m", "share_of_atoms": 0.5, "formation_energy_eV_per_atom": -0.954, "structure_is_from": "the Materials Project"}, {"formula": "LiBr", "space_group": "Fm-3m", "share_of_atoms": 0.333, "formation_energy_eV_per_atom": -1.736, "structure_is_from": "the Materials Project"}, {"formula": "InBr", "space_group": "Cmcm", "share_of_atoms": 0.167, "formation_energy_eV_per_atom": -0.741, "structure_is_from": "the Materials Project"}], "energy_above_that_mixture_meV_per_atom": 61}, "structure": {"cell": {"a": 19.084, "b": 4.343, "c": 8.912, "beta": 103.54}, "sites": [["Li", "4i", 0.3205, 0, 0.149], ["Tl", "2a", 0, 0, 0], ["Tl", "4i", 0.3436, 0, 0.6699], ["In", "2c", 0, 0, 0.5], ["Br", "4i", 0.1787, 0, 0.619], ["Br", "4i", 0.1794, 0, 0.0649], ["Br", "4i", 0.4627, 0, 0.2336]], "relaxed_in": "r²SCAN+rVV10", "before_relaxation": {"source": "a calculated one from the Alexandria database", "space_group": "C2/m", "cell": {"a": 19.494, "b": 4.524, "c": 9.369, "beta": 106.78}, "sites": [["Li", "4i", 0.3252, 0, 0.1024], ["Tl", "2a", 0, 0, 0], ["Tl", "4i", 0.3379, 0, 0.667], ["In", "2c", 0, 0, 0.5], ["Br", "4i", 0.172, 0, 0.5846], ["Br", "4i", 0.184, 0, 0.0612], ["Br", "4i", 0.4656, 0, 0.2281]]}}, "notes_on_the_results": {"notes": ["DFT reaches this structure both by itself and after a learned potential has taken the relaxation's first steps. No distortion of lower symmetry was looked for, except any that an order of spins or orbitals brings, so the crystal may be unstable against one.", "The crystal's relaxation moved far from the starting structure.", "Through its 6 Br, Li shares edges with 4 Li, 6 Tl and 2 In, and corners with 6 Tl. Through its 6 Br, Tl1 shares edges with 4 Li, 6 Tl and 2 In, and corners with 2 Li and 4 In. Through its 6 Br, Tl2 shares edges with 4 Li, 6 Tl and 2 In, and corners with 5 Li and 1 In. Through its 6 Br, In shares edges with 4 Li, 6 Tl and 2 In, and corners with 6 Tl.", "No moments survive from a start with parallel spins.", "The band gap is indirect, from Γ to the zone-boundary point k = (0.5, 0.5, 0). The least direct gap lies at the zone-boundary point k = (0.5, 0.5, 0). Here k is in the reciprocal axes of the conventional cell."], "on_the_method": {"known_error": "On compounds with a large volume per atom in our tests, it missed measured formation enthalpies by 0.06 eV per atom and volumes by 1.7% on average. Its competing phases and elements may have used any of our builds. Put on one zero, their energies agreed within 0.13 meV per atom in nine of ten, but about one magnetic run in fifty ended in another state."}}, "run_times": {"relaxation_and_ground_state": ["The learned potential PET-MAD, first guess at the structure, which DFT may not use (12 atoms): 15 s on 4 vCPUs (AMD EPYC).", "Our DFT code, r²SCAN+rVV10 single point, 3 runs (12 atoms): from 12 s to 23 s (both of those: 24 k-points, spin-polarised) on 4 vCPUs (Intel Xeon), summing to 50 s.", "Our DFT code, r²SCAN+rVV10 relaxation, 4 runs (12 atoms): from 3 s (25 k-points, 2 steps) to 10 s (120 k-points, 2 steps) on 16 vCPUs, summing to 28 s.", "Our DFT code, r²SCAN+rVV10 relaxation (12 atoms, 15 k-points, 7 steps): 25 s on 4 vCPUs (Intel Xeon).", "Our DFT code, r²SCAN+rVV10 single point with band energies, 2 runs (12 atoms, 24 k-points): 5 s (bands at 34 k-points) and 11 s (bands at 65 k-points) on 16 vCPUs (Intel Xeon).", "Our DFT code, r²SCAN+rVV10+SOC single point with band energies, 2 runs (12 atoms, 25 k-points): 8 s (bands at 8 k-points) and 12 s (with a search for the band edges over many further k-points) on 16 vCPUs (Intel Xeon).", "Together these used 23 vCPU-minutes."]}}